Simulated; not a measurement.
{"formula": "CaTa4O11", "space_group": "P6_322", "property": "barrier to an ion's migration", "of": {"ion": "O", "charge": -2, "mechanism": "vacancy", "path": "the easiest"}, "method": {"name": "HSE06 in a supercell, on paths from nudged elastic bands in the learned potential PET-MAD", "program": "The DFT code, with UPET 0.3.1 and ASE 3.30 for the paths", "known_error": "In our tests on 21 barriers of charged defects in insulators, nearly all of them vacancies, HSE06 missed the measured one by 0.16 eV on average and was too low in 17, where r²SCAN missed by 0.13 eV."}, "notes": ["The barrier is the least energy, above the lowest form of one isolated vacancy, at which the hops that were found join into an endless path. The energy to make the vacancy, its binding to other defects, and zero-point motion are left out.", "The supercell has 96 atoms and repeats every 10.8 Å, with the crystal's lattice held. The vacancy is made by removing O²⁻, against a uniform background charge, so no polaron goes with it. The lattice is r²SCAN's, and HSE06's own could give another barrier. The potential has no notion of charge, so its own energies may be those of another charge.", "The potential's own values and the hops' lengths come from structures that the learned potential PET-MAD relaxed and DFT didn't. The potential was trained on r²SCAN, and has no notion of charge.", "HSE06 samples the supercell's whole zone with one special k-point.", "DFT starts each form from the potential's structure, and can relax it into another, so two forms with one energy in DFT may have become the same.", "Within one search, any second potential only recalculates the energies, with no atom moved, and its figures aren't given here.", "An element's sites are numbered in the order in which the structure lists them.", "Fixed settings of the search for hops, unless a run says otherwise: BFGS relaxes the defect's forms to 0.015 eV/Å or for 150 steps, whichever comes first. A band starts with 5 to 9 images between its ends, and has springs of 1 eV/Å² and the improved tangent. FIRE moves it to 0.3 eV/Å or for 25 steps, and then, with its top image climbing and looser limits for the others, to 0.04 eV/Å or for 80 steps. A band that passes a resting place is split there. A top image that hasn't settled is then moved on its own, by BFGS. A hop is given up if its ends relax to other places, if over 0.12 eV/Å is left on its top image, or if an atom jumps over 2.2 Å between images. In a larger cell BFGS relaxes each form and saddle to 0.01 eV/Å or for 110 steps, with a saddle kept from moving along its band. Any band still running 120 minutes into the search is stopped, and so is any relaxation at 180 minutes.", "Fixed settings of DFT's correction of a hop: it takes up to 10 quasi-Newton steps, which start from the potential's force constants and move no atom over 0.2 Å. They end once the next is predicted to change the energy by under 0.02 eV, or 0.06 after the last that is allowed, and that change is added. A saddle whose first forces reach 0.15 eV/Å (rms) is also tested by a step off it, if any step is left. HSE06 takes its own such steps after the semilocal functional's, from that one's geometry and force constants wherever it has settled the cell.", "The values leave out spin–orbit coupling.", "The remaining notes are on the crystal's structure and ground state.", "In a wide-gap oxide of Ti, V, Nb, Ta, Mo or W, the gap in r²SCAN is typically 0 to 15% below the measured edge of absorption, by our tests.", "With spin–orbit coupling a gap in r²SCAN is usually too narrow, so it needn't be nearer the real one than the gap without."], "caution": "Some of these results are doubtful; see the notes after them.", "values": {"barrier_eV": 0.08, "path_crosses_the_crystal": "in the ab plane", "hops_calculated_in_DFT": [{"between": "O1 and the split form on O1/O2", "length_Å": 1.03, "saddle_above_the_lowest_form_eV": 0.04}, {"between": "the split form on O1/O2 and O2", "length_Å": 1.42, "saddle_above_the_lowest_form_eV": 0.08}], "energy_above_the_lowest_form_eV": {"O1": 0.0, "the split form on O1/O2": 0.02, "O2": 0.06, "O3": 0.1}, "neighbours_of_the_moving_ion": {"at_the_limiting_saddle": "2 Ta at 1.90 to 1.94 Å and 1 Ca at 2.83 Å", "nearest_other_atom_there": "O at 2.52 Å", "nearest_Ta_there_had_they_not_moved": "1.75 to 1.84 Å", "nearest_Ta_when_it_is_on_its_lattice_site": "3 at 2.04 Å"}, "by_the_learned_potential_alone": {"barrier_without_size_correction_eV": null, "energies_along_the_limiting_hop_without_size_correction_eV": [0.06, 0.07, 0.1, 0.12, 0.11, 0.08, 0.1], "limiting_hop_bows_by_Å": 0.0}}, "structure": {"cell": {"a": 6.222, "c": 12.287}, "sites": [["Ca", "2c", "1/3", "2/3", 0.25], ["Ta", "2d", "1/3", "2/3", 0.75], ["Ta", "6g", 0.6414, 0, 0], ["O", "4f", "1/3", "2/3", 0.034], ["O", "6g", 0.2457, 0, 0], ["O", "12i", 0.0545, 0.4343, 0.6557]], "relaxed_in": "r²SCAN", "starting_structure": "a measured one from the Crystallography Open Database"}, "ground_state": {"method": "r²SCAN", "program": "dft", "energy_above_hull_meV_per_atom": 0, "magnetic_order": "none"}, "notes_on_the_results": {"notes": ["As the potential relaxes it in this supercell, without DFT, the vacancy is lowest at O1. It is 0.06 eV higher at O2; 0.06 eV higher when split, with one O between two empty sites, O1 and O2, that lie 2.43 Å apart (that O has 2 Ta at 1.87 to 1.96 Å and 5 O at 2.54 to 2.68 Å); and 0.15 eV higher at O3.", "The barrier isn't corrected for the strain between the defect and its periodic copies, which is often worth 0.1 eV. The potential's correction, from a cell of 288 atoms (16.3 Å), wasn't applied, since its energies, on structures that it relaxed and DFT didn't, shift there against each other by up to 0.36 eV, which is more than strain would explain, so the cell's size may matter more than usual.", "For comparison, r²SCAN by the DFT code puts the limiting saddle 0.15 eV above the same form of the vacancy, in the same supercell, where HSE06 has 0.08.", "On the vacancy and the saddle as r²SCAN had relaxed them, HSE06 found forces of 0.07 and 0.07 eV/Å (rms), so small that the gain from relaxing was only estimated.", "The potential's own barrier has no value, since the vacancy's forms shift against each other by 0.36 eV between supercells of 96 and 288 atoms. Taken as they stand, its energies give 0.12 eV in this supercell.", "The search follows a limited number of forms and hops, and can miss a lower path. Of 27 candidate hops, 23 were followed to a saddle, and 10 of those proved to be several hops in a row."]}, "run_times": {"this_property": ["HSE06 single point, 8 runs: from 6 s (32 atoms, 4 k-points) to 86 s (95 atoms, 1 k-point, charged cell) on 16 vCPUs, summing to 7.1 min.", "r²SCAN single point, 13 runs: from 7 s (32 atoms, 4 k-points) to 36 s (95 atoms, 1 k-point, charged cell) on 4 vCPUs (AMD EPYC), summing to 6.4 min.", "The learned potential PET-MAD, relaxations and nudged elastic bands for a vacancy's hops (95 atoms, at least 23 paths, minima and saddles relaxed again with 287 atoms): 48 min on 16 vCPUs (Intel Xeon).", "The learned potential PET-MAD, finite-difference Hessian to precondition DFT's steps, 6 runs (95 atoms): 68 to 87 s each on 4 vCPUs (AMD EPYC), summing to 8.0 min.", "Together these used 16 vCPU-hours."]}}